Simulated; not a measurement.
{"formula": "MnSc2ZrS6", "space_group": "R3", "property": "lattice thermal conductivity", "of": {"temperature_K": 600}, "method": {"name": "the phonons' Boltzmann equation with three-phonon, four-phonon and isotope scattering but none by spins, and wave-like tunnelling between branches, on forces from r²SCAN", "program": "The DFT code, phono3py 4.13 and FourPhonon 1.3, with our own scripts for the force constants", "known_error": "In our test of r²SCAN near 300 K on 7 crystals with such strongly damped phonons, it was typically a factor of 1.4 from the measured value, and mostly too low. None of those was a metal or a magnet, or held hydrogen."}, "notes": ["The crystal is taken as perfectly ordered, and any mixing of its elements on one kind of site, as in a solid solution, would usually lower the conductivity, and greatly if their masses differ widely.", "The conductivity is a mean over directions, for the perfect lattice as it is at 0 K, whether or not that survives to this temperature.", "The force constants were fitted to the forces in 70 randomly displaced supercells, with Born charges found by perturbation theory with PBEsol+U, on the crystal as relaxed in that, with a U of 3.9 eV on Mn.", "The strongest bonds set the cubic forces' share, which says little of a loosely held atom.", "The carriers' medians are weighted by the heat that each mode carries, and that of the free path needn't be the product of the other two. These medians follow whichever modes still carry the heat, so more scattering can raise them.", "Branches are counted from the lowest at each wavevector.", "The phonons' mesh has 1,089 wavevectors, and a listed mode's share of the heat is that of all its equivalent wavevectors together. The modes nearest Γ also stand for the longer waves that the mesh misses, so their shares, and those of the lowest frequencies, depend on the mesh.", "Tunnelling between branches is in the conductivity, and is left out of the shares of the heat and of the medians.", "An element's sites are numbered in the order in which the structure lists them.", "The heat capacity and the diffusivity too are the vibrations' alone.", "Wavevectors q are in the reciprocal axes of the conventional cell.", "The remaining notes are on the crystal's structure and ground state.", "r²SCAN can choose the wrong magnetic order, or give one to a crystal that really has none."], "caution": "Some of these results are doubtful; see the notes after them.", "values": {"conductivity_W_per_m_K": 1.5, "conductivity_by_axis_W_per_m_K": {"a": 1.5, "b": 1.5, "c": 1.7}, "isotopically_pure_conductivity_W_per_m_K": 1.5, "conductivity_in_100_nm_grains_W_per_m_K": 1.3, "conductivity_by_axis_within_one_100_nm_grain_W_per_m_K": {"a": 1.3, "b": 1.3, "c": 1.4}, "frequency_below_which_heat_is_carried_in_100_nm_grains_cm-1": {"50%": 60, "90%": 166}, "percent_of_heat_by_the_lowest_three_branches_in_100_nm_grains": 77, "lattice_thermal_diffusivity_mm2_per_s": 0.8, "isochoric_heat_capacity_MJ_per_m3_K": 1.93, "heat_carriers": {"median_free_path_nm": 13, "median_speed_km_per_s": 2.8, "median_lifetime_ps": 3.7, "percent_of_heat_capacity_that_carries_half_the_heat": 0.57}, "frequency_below_which_heat_is_carried_cm-1": {"50%": 51, "90%": 144}, "percent_of_heat_by_frequency_cm-1": {"0 to 25": 8, "25 to 50": 38, "50 to 75": 28, "75 to 100": 9, "100 to 125": 4, "125 to 150": 3, "150 to 175": 2, "175 to 200": 1, "200 to 225": 3, "over 225": 3}, "percent_of_heat_by_branch": {"1": 28, "2": 26, "3": 27, "4": 1, "5": 1, "6": 2, "7 to 30": 14}, "modes_that_carry_the_most_heat": [{"branch": 3, "at": "q = (1/11, 0, 0)", "equivalent_wavevectors": 6, "frequency_cm-1": 33, "speed_km_per_s": 6.0, "lifetime_ps": 13, "percent_of_heat": 7.2}, {"branch": 2, "at": "q = (0, 1/11, 1/3)", "equivalent_wavevectors": 6, "frequency_cm-1": 26, "speed_km_per_s": 3.1, "lifetime_ps": 26, "percent_of_heat": 3.9}, {"branch": 3, "at": "q = (0, 0, 1/3)", "equivalent_wavevectors": 2, "frequency_cm-1": 39, "speed_km_per_s": 6.0, "lifetime_ps": 14, "percent_of_heat": 3.5}, {"branch": 1, "at": "q = (1/11, 0, 0)", "equivalent_wavevectors": 6, "frequency_cm-1": 16, "speed_km_per_s": 3.0, "lifetime_ps": 24, "percent_of_heat": 3.4}, {"branch": 2, "at": "q = (1/11, 0, 0)", "equivalent_wavevectors": 6, "frequency_cm-1": 18, "speed_km_per_s": 3.3, "lifetime_ps": 18, "percent_of_heat": 3.2}, {"branch": 3, "at": "q = (1/11, 0, 1/3)", "equivalent_wavevectors": 6, "frequency_cm-1": 51, "speed_km_per_s": 5.8, "lifetime_ps": 4.8, "percent_of_heat": 2.6}, {"branch": 1, "at": "q = (1/11, 0, 1/3)", "equivalent_wavevectors": 6, "frequency_cm-1": 26, "speed_km_per_s": 3.0, "lifetime_ps": 16, "percent_of_heat": 2.3}, {"branch": 1, "at": "q = (0, 1/11, 1/3)", "equivalent_wavevectors": 6, "frequency_cm-1": 26, "speed_km_per_s": 3.0, "lifetime_ps": 15, "percent_of_heat": 2.1}], "heat_capacity_weighted_anharmonic_linewidth_percent_of_frequency": 6.3, "cubic_forces_at_classical_thermal_displacements_percent_of_harmonic": 27, "four_phonon_percent_of_heat_carrying_phonons_scattering": 13, "tunnelling_percent_of_conductivity": 28}, "structure": {"cell": {"a": 6.429, "c": 17.606}, "sites": [["Mn", "3a", 0, 0, 0], ["Sc", "3a", 0, 0, 0.1949], ["Sc", "3a", 0, 0, 0.6965], ["Zr", "3a", 0, 0, 0.5048], ["S", "9b", -0.0028, 0.3084, 0.6009], ["S", "9b", 0.006, 0.6918, 0.1]], "relaxed_in": "r²SCAN", "starting_structure": "a calculated one from the Alexandria database"}, "ground_state": {"method": "r²SCAN", "program": "dft", "energy_above_hull_meV_per_atom": 56, "magnetic_order": "antiferromagnetic"}, "notes_on_the_results": {"notes": ["The forces are those of the antiferromagnetic state that was calculated, at 0 K. Its spins then have less symmetry than the crystal, so the fit averages the force constants over their domains, and misses the harmonic forces by 0.5%. Heat that the spins carry is left out, and so is their scattering of phonons. That scattering would lower the lattice's part, above all where the spins are disordered. In our test at 300 K, MnF₂, MnO and MnTe, and NiO and Fe₂O₃ with a U, came out at 0.7 to 1.4 times their measured conductivities, but Cr₂O₃ at 3.4 times.", "The conductivity would be 11% higher without four-phonon scattering, and unchanged in the relaxation-time approximation.", "Our own correction for the longest sound waves, which phono3py's mesh samples poorly, gives 10% of the conductivity.", "The grains' walls are taken to scatter every phonon. The conductivity in grains includes 0.43 W/(m K) of tunnelling, which was calculated again with the walls' scattering added to the modes' widths. The values by axis within one grain include tunnelling.", "Tunnelling isn't calculated again for the mean values without four-phonon scattering and with one isotope of each element, but is held at 0.43 W/(m K).", "By the fitted force constants, the lowest optical mode at Γ is 105 cm⁻¹, moving the atoms mostly along c, with 37% of its kinetic energy on Mn, 22% on Sc (12% on Sc1 and 10% on Sc2), 21% on Zr and 20% on S (12% on S1); and the lowest mode of the waves that double the cell, at q = (0, 1/2, 1), is 71 cm⁻¹, with 35% of its kinetic energy on S (18% on S2 and 17% on S1), 26% on Zr, 21% on Mn and 18% on Sc. A mode can be low because its atoms are heavy, so these shares needn't show which atom is held most loosely.", "At 600 K its phonons are strongly damped. Heat then also shifts their frequencies, which is left out, and can change the value by a third or more.", "A separate calculation of its harmonic spectrum, by frozen waves, found no imaginary mode at its own wavevectors.", "The remaining notes are on the crystal's structure and ground state.", "Without a U, the gap in r²SCAN of a compound with moments on an open d shell can be several times too narrow."]}, "run_times": {"this_property": ["Drawing of randomly displaced supercells: 2 s on 4 vCPUs (AMD EPYC).", "r²SCAN single point, 74 runs (spin-polarised): from 11 s (60 atoms, 6 k-points) to 85 s (100 atoms, 8 k-points) on 16 vCPUs (AMD EPYC), summing to 47 min.", "PBEsol+U single point (20 atoms, 24 k-points, spin-polarised): 28 s on 4 vCPUs (AMD EPYC).", "PBEsol+U single point (20 atoms, 108 k-points, spin-polarised): 40 s on 16 vCPUs (AMD EPYC).", "PBEsol+U relaxation (20 atoms, 24 k-points, spin-polarised, 6 steps): 20 s on 16 vCPUs (AMD EPYC).", "PBEsol+U single point with band energies, 4 runs (20 atoms, 108 k-points, spin-polarised): from 37 s (bands at 30 k-points) to 57 s (bands at 106 k-points) on 16 vCPUs (AMD EPYC), summing to 3.0 min.", "PBEsol+U DFPT permittivity and Born charges with their ground state (20 atoms, 48 k-points, further k-points of its own for the field's response, spin-polarised): 81 s on 16 vCPUs (AMD EPYC).", "phono3py and FourPhonon, phonon Boltzmann transport with three-phonon scattering and randomly sampled four-phonon processes, after a fit of force constants to given forces (10 atoms, 1,089 three-phonon q-points): 5.2 min on 16 vCPUs (AMD EPYC).", "Together these used 15 vCPU-hours."]}}